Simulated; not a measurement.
{"formula": "Ba2Cu2ZrSe5", "space_group": "C2/m", "property": "lattice thermal conductivity", "of": {"temperature_K": 600}, "method": {"name": "the phonons' Boltzmann equation with three-phonon, four-phonon and isotope scattering, and wave-like tunnelling between branches, on forces from r²SCAN+rVV10", "program": "The DFT code, phono3py 4.13 and FourPhonon 1.3, with our own scripts for the force constants", "known_error": "In our tests near 300 K, some in PBEsol, crystals that were too anharmonic for this method or had imaginary modes came out at 0.3 to 4 times the measured value."}, "notes": ["The crystal is taken as perfectly ordered, and any mixing of its elements on one kind of site, as in a solid solution, would usually lower the conductivity, and greatly if their masses differ widely.", "An element's sites are numbered in the order in which the structure lists them.", "Wavevectors q are in the reciprocal axes of the conventional cell.", "The remaining notes are on the crystal's structure and ground state.", "r²SCAN+rVV10 puts Cu's and Ag's filled d levels too high, so such a compound's gap is typically 0.6 to 1.1 eV too narrow, and can close."], "caution": "Some of these results are doubtful; see the notes after them.", "structure": {"cell": {"a": 14.056, "b": 4.104, "c": 9.487, "beta": 115.69}, "sites": [["Ba", "4i", 0.1762, 0, 0.7016], ["Cu", "4i", 0.4505, 0, 0.7167], ["Zr", "2a", 0, 0, 0], ["Se", "2d", 0, 0.5, 0.5], ["Se", "4i", 0.1459, 0, 0.3031], ["Se", "4i", 0.3852, 0, 0.0521]], "relaxed_in": "r²SCAN+rVV10", "starting_structure": "a calculated one, made by putting other elements into a structure from the Materials Project or the Crystallography Open Database and relaxing it with the learned potential PET-OMat"}, "values": {"conductivity_W_per_m_K": null}, "ground_state": {"method": "r²SCAN+rVV10", "program": "dft", "energy_above_hull_meV_per_atom": 0, "magnetic_order": "none"}, "notes_on_the_results": {"notes": ["The conductivity isn't settled, since in displacements as large as thermal motion's at 600 K the cubic forces are 32.0% of the harmonic ones, and we trust force constants of the lattice at rest only up to 30%. The fitted force constants give no imaginary phonon.", "Its phonons' widths are on average 9.4% of their frequencies, where we trust this perturbation theory only up to 8%. Without four-phonon scattering, whose calculated rates are unsure once they are so high, the mean width would be 6.2%. The solution itself came to 0.84 W/(m K), as a mean over directions. That and the figures below may be far off, and count as no values. In our tests, crystals that were too anharmonic mostly came out at 0.4 to 0.9 times their measured conductivities, but CuI at 4 times. The force constants were fitted to the forces in 142 randomly displaced supercells, without the long-range forces of Born charges, for which the crystal's gap in r²SCAN+rVV10 is too narrow.", "By direction, the solution came to 0.69 W/(m K) along a, 1.20 along b and 0.58 along c, and its principal values are 0.58, 0.75 and 1.20. The lowest lies 10° from c.", "The heat capacity is 1.66 MJ/(m³ K). In displacements as large as classical thermal motion's, the cubic forces are 32% of the harmonic ones. The strongest bonds set that figure, which says little of a loosely held atom. Over all the modes, most of which carry little heat, the phonons' widths are on average 9.4% of their frequencies, and would be 6.2% without four-phonon scattering. Four-phonon collisions make 23% of the scattering of those that carry the heat.", "Half of the heat is carried by phonons below 36 cm⁻¹, and nine tenths below 91, in a spectrum that reaches 227. Half is carried by free paths of over 7.2 nm, in modes that hold 1.1% of the heat capacity. Half is carried by phonons that are faster than 1.9 km/s, and half by those that live longer than 3.7 ps. These medians follow whichever modes still carry the heat, so more scattering can raise them. Those figures are of the mean over directions. In the worst one, half of the heat is carried by modes that hold 0.21% of the heat capacity, and the carriers' velocities have a median component that way of 1.4 km/s, and their lifetimes a median of 7.5 ps. In the best, those are 1.5%, 1.6 km/s and 2.3 ps.", "By frequency, in steps of 20 cm⁻¹ from zero, the shares of the heat are 18, 36, 17, 15, 6 and 4%, with 4% above 120. By branch, counted from the lowest at each wavevector, the first 6 carry 24, 23, 18, 6, 4 and 5%, and the other 24 together 20%.", "These are the 8 modes with the largest shares of the heat on this mesh of 910 wavevectors, each with its number of equivalent wavevectors, its frequency, speed and lifetime, and their joint share: branch 3 at q = (1/5, 0, −1/7), ×2, 22 cm⁻¹, 3.7 km/s, 18 ps, 2.7%; branch 3 at q = (1/5, 0, 0), ×2, 20 cm⁻¹, 3.7 km/s, 19 ps, 2.6%; branch 3 at q = (0, 0, 1/7), ×2, 20 cm⁻¹, 3.6 km/s, 16 ps, 2.1%; branch 2 at q = (1/5, 1/13, −1/7), ×4, 20 cm⁻¹, 2.4 km/s, 14 ps, 1.6%; branch 1 at q = (1/5, 1/13, −1/7), ×4, 17 cm⁻¹, 2.2 km/s, 15 ps, 1.4%; branch 1 at q = (1/5, 0, −1/7), ×2, 11 cm⁻¹, 1.9 km/s, 37 ps, 1.4%; branch 3 at q = (0, 1/13, 0), ×2, 27 cm⁻¹, 4.1 km/s, 6.0 ps, 1.3%; branch 1 at q = (1/5, 1/13, 0), ×4, 15 cm⁻¹, 1.9 km/s, 18 ps, 1.3%. The modes nearest Γ also stand for the longer waves that the mesh misses, so their shares, and those of the lowest frequencies, depend on the mesh. The four-phonon rates are sampled at random, so the lifetime and share of a mode that is scattered mostly that way can be far off.", "It would be 28% higher without four-phonon scattering, the same with one isotope of each element, and 1% lower by relaxation times, which treat every collision as resisting the flow. Tunnelling between modes gives 27% of it, or 0.23 W/(m K), which is left out of the shares of the heat above. Our own correction for the longest sound waves, which phono3py's mesh samples poorly, gives 9% of the conductivity. In grains of 100 nm, whose walls scatter every phonon, it is 0.76 W/(m K), or 90% as much. That includes 0.23 W/(m K) of tunnelling, which was calculated again with the walls' scattering added to the modes' widths. Of the heat in those grains, tunnelling aside, half is carried below 43 cm⁻¹ and nine tenths below 97, and the lowest three branches carry 60%. With tunnelling, the conductivity within such a grain is 0.60 W/(m K) along a, 1.12 along b and 0.49 along c. Tunnelling isn't calculated again for the mean values without four-phonon scattering and with one isotope of each element, but is held at 0.23 W/(m K).", "By the fitted force constants, the lowest optical mode at Γ is 44 cm⁻¹, moving the atoms mostly along b, with 54% of its kinetic energy on Zr, 23% on Cu and 20% on Se (14% on Se3); and the lowest mode of the waves that double the cell, at the zone-boundary point q = (1, 0, 0), is 33 cm⁻¹, moving the atoms mostly along b, with 33% of its kinetic energy on Cu, 33% on Ba and 30% on Se (17% on Se2 and 11% on Se1). Under 40 cm⁻¹ the fit can be off by tens of cm⁻¹, and can hide a weak instability. A mode can be low because its atoms are heavy, so these shares needn't show which atom is held most loosely.", "At 600 K its phonons are strongly damped. Heat then also shifts their frequencies, which is left out, and can change the value by a third or more.", "A separate calculation of its harmonic spectrum, by frozen waves, found no imaginary mode at its own wavevectors."]}, "run_times": {"this_property": ["Drawing of randomly displaced supercells: 2 s on 4 vCPUs (AMD EPYC).", "r²SCAN+rVV10 single point, 146 runs: from 12 s (40 atoms, 18 k-points) to 79 s (50 atoms, 40 k-points) on 16 vCPUs (AMD EPYC), summing to 77 min.", "phono3py and FourPhonon, phonon Boltzmann transport with three-phonon scattering and randomly sampled four-phonon processes, after a fit of force constants to given forces (10 atoms, 910 three-phonon q-points): 4.7 min on 16 vCPUs (AMD EPYC).", "Together these used 22 vCPU-hours."]}}